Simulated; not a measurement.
{"material": "amorphous SiO₂/largely crystalline HfO₂ with an oxide layer of 75% Al and 25% Lu", "family": "dipole layers between amorphous silica and largely crystalline hafnia", "design": {"dopant": "Al", "codopant": "Lu", "share": 25}, "added_cations_1e14_per_cm2": {"Al": 5.44, "Lu": 1.81}, "method": "Learned potentials made this structure. NEP89 quenched the two films, and PET-MAD relaxed them, and then, with every mass set to 25 u, melted the middle of the stack at 5000 K, held it at 3200 K for 4.5 ps, cooled it to 1400 K in 9 ps and then to 100 K, and relaxed it. r²SCAN at 500 eV (PAW, Γ point, dipole correction) then relaxed it for up to 12 steps, towards 0.12 eV/Å. Atoms tagged 0 stayed where the potentials put them, and those tagged 2 moved as one body. The undoped stacks' and crystalline oxides' values were calculated beforehand in the DFT code, with the same PAW files. A threshold shift is the vacuum step of a blank, which is the same stack with a layer of HfO₂, less this stack's.", "check_against_measurements": "This method missed its check: for six elements, differences between mean shifts were 0.32 V off, where 0.25 was allowed and predicting no change gives 0.44. That supports a large change's direction, and not its size. The other quantities are unchecked. Measured with Al alone, in other stacks: +40 mV for each 10¹⁴/cm² (Suarez-Segovia et al., IEEE Electron Device Letters), and +0.12 V for 0.56 nm of its oxide (Zheng et al., IEEE Transactions on Electron Devices, 2022). No measured shift was compared for Lu.", "limits": "There is no silicon channel, gate metal or fixed charge, and the layer was put at the interface by hand. The potentials have no explicit long-range electrostatics. PET-MAD's energies favour large dipoles more than r²SCAN's do, so it probably exaggerates differences between layers. The slab's free faces can set its gap. The melt's height is fixed by an assumed volume for each oxide, which the added thickness mostly repeats.", "note": "This is one small glass. Its step scatters from glass to glass by 0.6 to 1.2 V, depending on the layer, so only the mean of many is a prediction. A state's shares are as the DFT code divides it among the atoms, and another division would give other shares.", "zero_of_the_shifts": "The blank only adds HfO₂ to HfO₂, which should shift nothing, yet its vacuum step lies 0.26 ± 0.05 V from that of the stack with no layer, for an unknown cause. So the zero of these shifts is unsure by about that much, and those from the blank were mostly more negative than the measured ones. This layer's mean shift is negative from the blank and positive from the stack with no layer, so the calculation doesn't show which way it moves a threshold.", "threshold_shift_of_all_cells_V": {"mean": -0.041, "standard_error": 0.077, "cells": 127, "mean_from_the_stack_with_no_layer": 0.223}, "r2SCAN": {"vacuum_step_hafnia_less_silica_eV": -1.127, "slab_gap_eV": 3.85, "highest_filled_state_shares": {"O": 0.95, "Si": 0.0, "Hf": 0.02, "Al": 0.03, "Lu": 0.0}, "lowest_empty_state_shares": {"O": 0.4, "Si": 0.0, "Hf": 0.59, "Al": 0.0, "Lu": 0.0}, "threshold_shift_V": 0.243, "largest_force_left_eV_per_angstrom": 0.034, "dopants": {"Al": {"effective_coordination_number": 4.31, "oxygen_bond_angstrom": 1.813, "share_of_its_oxygens_on_Si": 0.16, "share_of_its_oxygens_on_Hf": 0.63}, "Lu": {"effective_coordination_number": 3.92, "oxygen_bond_angstrom": 2.163, "share_of_its_oxygens_on_Si": 0.11, "share_of_its_oxygens_on_Hf": 0.67}}, "Si_O_Si_bridges": 45, "oxygens_on_one_Si": 5, "O_O_bonds": 0}, "structure_from_the_learned_potentials": {"cell_angstrom": [10.5, 10.5, 29.0], "elements": "O Si O O O O Si O O O Si O O Si O O Si Si Si O O Si O O O Si Si O Si O O O Si O O Si Si O O Si O Si O Si O O O O Si Si O O Si O O Si O O Si O O O O O O O Si O O O Si O O O Hf O O O O O Hf O O Hf O O Hf O O O Hf O O O Hf O O O Hf O Hf O O O O O O O O O O O Hf O O Hf Hf Hf O O Hf O O Hf Hf Hf Hf Hf Hf Hf O O O Hf Hf Hf O O O O O O Hf O Al Al O O O O O O Al O O Lu Al O O Lu Al O O Al", "tags": "01001000101100110111010010110011010010011000100000010010000101110110111111221222111211221221211221211122211212222211212222212122211111112111121211111111111111111111", "positions_angstrom": [[7.891, 5.193, 6.564], [9.324, 1.759, 10.601], [6.822, 0.282, 8.293], [1.609, 0.13, 8.244], [1.806, 1.597, 10.55], [0.536, 1.276, 6.122], [8.693, 3.921, 7.228], [8.406, 7.182, 8.265], [3.429, 8.89, 12.299], [0.491, 7.145, 8.157], [9.035, 4.629, 10.351], [7.799, 1.827, 10.094], [2.058, 3.404, 5.614], [9.74, 7.282, 9.204], [9.878, 6.022, 10.261], [7.018, 8.869, 10.15], [4.563, 2.6, 8.502], [3.259, 7.608, 13.284], [3.609, 4.942, 11.643], [7.674, 4.956, 11.128], [5.439, 8.671, 7.997], [9.671, 9.339, 11.637], [3.94, 5.146, 5.475], [1.858, 6.798, 5.884], [3.139, 6.164, 12.531], [4.308, 0.776, 6.174], [6.552, 5.49, 12.159], [0.29, 9.103, 12.708], [6.03, 9.64, 9.147], [7.02, 7.79, 6.091], [5.876, 9.661, 12.408], [3.836, 0.976, 12.142], [7.302, 1.797, 8.56], [9.828, 8.625, 10.144], [4.41, 7.724, 5.729], [0.564, 7.515, 6.561], [6.87, 8.56, 11.744], [9.622, 7.086, 5.933], [4.414, 2.258, 5.425], [3.164, 2.127, 11.238], [9.48, 0.481, 11.554], [1.221, 1.483, 9.046], [6.127, 2.892, 8.6], [3.434, 6.524, 6.211], [2.53, 4.962, 15.449], [3.928, 3.719, 7.548], [5.436, 10.142, 5.816], [4.317, 1.161, 7.765], [8.194, 6.815, 6.684], [3.628, 3.622, 5.959], [8.135, 2.38, 7.276], [1.88, 7.668, 14.111], [0.884, 2.815, 6.543], [3.536, 6.479, 7.821], [10.129, 1.437, 9.24], [1.424, 10.497, 6.622], [8.848, 4.271, 8.788], [2.868, 0.084, 5.886], [5.616, 8.594, 6.38], [9.699, 3.296, 11.077], [0.703, 9.109, 6.303], [6.282, 7.071, 11.905], [2.954, 3.472, 12.209], [4.784, 10.12, 10.119], [10.112, 3.799, 6.454], [4.051, 2.627, 10.012], [2.987, 6.654, 9.305], [1.507, 2.741, 8.059], [2.615, 7.965, 9.956], [8.337, 8.688, 12.355], [4.436, 9.999, 11.722], [3.146, 5.25, 10.1], [9.41, 1.33, 17.196], [5.258, 4.496, 18.933], [10.1, 0.685, 22.046], [8.352, 10.069, 21.759], [10.478, 5.957, 19.927], [6.6, 9.747, 23.57], [8.351, 7.345, 21.567], [8.348, 2.095, 21.559], [9.737, 3.288, 16.576], [6.059, 8.704, 19.446], [8.007, 3.334, 18.325], [4.849, 8.599, 23.148], [10.122, 8.62, 19.561], [4.556, 9.886, 17.144], [1.349, 8.601, 23.151], [1.348, 4.822, 21.761], [0.752, 2.335, 15.592], [4.849, 10.07, 21.756], [8.349, 3.346, 23.145], [2.898, 8.321, 16.346], [8.35, 4.82, 21.759], [1.409, 10.141, 15.193], [8.165, 8.15, 19.4], [3.1, 2.054, 23.515], [3.104, 7.305, 23.524], [7.006, 8.553, 15.886], [6.599, 5.934, 22.05], [3.245, 0.9, 19.93], [7.039, 5.083, 18.266], [3.374, 8.697, 19.451], [4.847, 4.822, 21.76], [6.596, 7.306, 23.518], [6.598, 2.054, 23.513], [5.094, 6.792, 17.539], [10.061, 0.882, 19.928], [4.846, 7.346, 21.564], [6.494, 0.9, 19.889], [4.847, 2.095, 21.559], [10.096, 2.053, 23.518], [1.349, 10.07, 21.758], [3.099, 0.685, 22.044], [1.346, 7.348, 21.569], [5.245, 3.145, 15.274], [4.952, 8.121, 16.132], [8.351, 8.598, 23.15], [1.594, 6.616, 15.91], [3.098, 9.747, 23.571], [1.346, 2.098, 21.561], [4.848, 3.346, 23.145], [10.101, 9.745, 23.574], [10.097, 7.303, 23.527], [1.332, 1.624, 19.242], [10.099, 5.936, 22.053], [1.416, 7.87, 19.591], [1.348, 3.348, 23.147], [6.601, 0.683, 22.043], [3.098, 5.936, 22.052], [8.345, 1.338, 18.959], [1.597, 6.801, 17.944], [8.282, 6.828, 17.938], [6.906, 5.315, 16.311], [1.16, 4.929, 18.78], [4.838, 10.253, 19.079], [4.72, 7.035, 19.45], [6.598, 4.494, 23.573], [6.703, 6.309, 19.938], [2.59, 3.378, 19.238], [0.193, 5.058, 16.894], [4.881, 1.771, 18.031], [10.098, 4.494, 23.575], [4.46, 2.858, 19.575], [3.097, 4.494, 23.575], [0.376, 8.9, 14.428], [7.914, 10.104, 16.337], [8.373, 3.473, 15.24], [2.937, 6.084, 19.954], [8.087, 9.886, 18.204], [3.564, 1.181, 15.67], [9.476, 9.945, 15.458], [4.53, 7.539, 14.292], [5.22, 1.608, 16.235], [1.557, 0.432, 17.61], [0.202, 3.139, 18.602], [2.813, 3.018, 14.836], [0.238, 0.616, 16.137], [5.19, 4.706, 11.74], [10.276, 7.383, 15.297], [8.282, 6.897, 15.795], [2.762, 10.181, 16.372], [6.915, 5.229, 13.691], [6.764, 0.868, 16.164], [6.739, 4.078, 15.033]]}, "structure_after_r2SCAN": {"cell_angstrom": [10.5, 10.5, 29.0], "elements": "O Si O O O O Si O O O Si O O Si O O Si Si Si O O Si O O O Si Si O Si O O O Si O O Si Si O O Si O Si O Si O O O O Si Si O O Si O O Si O O Si O O O O O O O Si O O O Si O O O Hf O O O O O Hf O O Hf O O Hf O O O Hf O O O Hf O O O Hf O Hf O O O O O O O O O O O Hf O O Hf Hf Hf O O Hf O O Hf Hf Hf Hf Hf Hf Hf O O O Hf Hf Hf O O O O O O Hf O Al Al O O O O O O Al O O Lu Al O O Lu Al O O Al", "tags": "01001000101100110111010010110011010010011000100000010010000101110110111111221222111211221221211221211122211212222211212222212122211111112111121211111111111111111111", "positions_angstrom": [[7.891, 5.193, 6.564], [9.33, 1.76, 10.6], [6.822, 0.282, 8.293], [1.609, 0.13, 8.244], [1.819, 1.608, 10.551], [0.536, 1.276, 6.122], [8.693, 3.921, 7.228], [8.406, 7.182, 8.265], [3.547, 8.893, 12.242], [0.491, 7.145, 8.157], [9.077, 4.629, 10.339], [7.808, 1.841, 10.091], [2.058, 3.404, 5.614], [9.74, 7.282, 9.204], [9.922, 6.02, 10.248], [7.032, 8.866, 10.13], [4.563, 2.6, 8.502], [3.43, 7.62, 13.238], [3.69, 4.937, 11.619], [7.71, 4.974, 11.079], [5.439, 8.671, 7.997], [9.721, 9.34, 11.622], [3.94, 5.146, 5.475], [1.858, 6.798, 5.884], [3.271, 6.176, 12.496], [4.308, 0.776, 6.174], [6.612, 5.5, 12.126], [0.378, 9.117, 12.655], [6.03, 9.64, 9.147], [7.02, 7.79, 6.091], [5.972, 9.716, 12.381], [3.891, 1.002, 12.138], [7.302, 1.797, 8.56], [9.84, 8.632, 10.123], [4.41, 7.724, 5.729], [0.564, 7.515, 6.561], [6.922, 8.565, 11.726], [9.622, 7.086, 5.933], [4.414, 2.258, 5.425], [3.182, 2.129, 11.235], [9.487, 0.477, 11.546], [1.221, 1.483, 9.046], [6.127, 2.892, 8.6], [3.434, 6.524, 6.211], [2.801, 5.028, 15.409], [3.928, 3.719, 7.548], [5.436, 10.142, 5.816], [4.317, 1.161, 7.765], [8.194, 6.815, 6.684], [3.628, 3.622, 5.959], [8.135, 2.38, 7.276], [2.052, 7.712, 14.048], [0.884, 2.815, 6.543], [3.536, 6.479, 7.821], [10.132, 1.435, 9.237], [1.424, 10.497, 6.622], [8.848, 4.271, 8.788], [2.868, 0.084, 5.886], [5.616, 8.594, 6.38], [9.734, 3.296, 11.064], [0.703, 9.109, 6.303], [6.319, 7.079, 11.872], [3.011, 3.487, 12.199], [4.811, 10.162, 10.109], [10.112, 3.799, 6.454], [4.058, 2.633, 10.009], [3.016, 6.651, 9.312], [1.507, 2.741, 8.059], [2.629, 7.963, 9.948], [8.396, 8.664, 12.334], [4.519, 10.04, 11.714], [3.196, 5.24, 10.088], [9.72, 1.422, 17.115], [5.568, 4.555, 18.843], [10.373, 0.815, 21.942], [8.626, 10.199, 21.656], [10.768, 6.058, 19.827], [6.874, 9.877, 23.467], [8.624, 7.475, 21.464], [8.621, 2.226, 21.456], [10.012, 3.376, 16.479], [6.338, 8.805, 19.348], [8.319, 3.414, 18.208], [5.123, 8.729, 23.045], [10.392, 8.713, 19.451], [4.84, 9.94, 17.034], [1.622, 8.731, 23.048], [1.622, 4.952, 21.658], [1.037, 2.417, 15.505], [5.122, 10.2, 21.653], [8.622, 3.476, 23.042], [3.154, 8.391, 16.248], [8.623, 4.95, 21.656], [1.656, 10.208, 15.085], [8.436, 8.236, 19.302], [3.374, 2.184, 23.412], [3.377, 7.435, 23.42], [7.245, 8.613, 15.789], [6.873, 6.064, 21.947], [3.514, 1.005, 19.831], [7.336, 5.151, 18.197], [3.648, 8.794, 19.342], [5.12, 4.952, 21.657], [6.87, 7.436, 23.415], [6.872, 2.184, 23.41], [5.365, 6.864, 17.446], [10.338, 1.003, 19.824], [5.119, 7.476, 21.46], [6.75, 1.024, 19.776], [5.12, 2.226, 21.456], [10.369, 2.183, 23.415], [1.622, 10.201, 21.655], [3.372, 0.815, 21.941], [1.619, 7.478, 21.466], [5.5, 3.177, 15.204], [5.191, 8.17, 16.03], [8.624, 8.728, 23.046], [1.816, 6.664, 15.842], [3.371, 9.877, 23.468], [1.619, 2.228, 21.458], [5.121, 3.476, 23.042], [10.374, 9.875, 23.471], [10.37, 7.433, 23.424], [1.607, 1.728, 19.126], [10.372, 6.066, 21.95], [1.688, 7.974, 19.482], [1.621, 3.479, 23.044], [6.874, 0.813, 21.94], [3.371, 6.067, 21.949], [8.618, 1.415, 18.841], [1.875, 6.892, 17.848], [8.545, 6.908, 17.848], [7.172, 5.335, 16.25], [1.453, 5.03, 18.685], [5.1, 10.337, 18.966], [5.0, 7.138, 19.35], [6.872, 4.625, 23.47], [6.975, 6.406, 19.847], [2.882, 3.477, 19.11], [0.434, 5.161, 16.791], [5.122, 1.835, 17.908], [10.372, 4.624, 23.472], [4.743, 2.929, 19.456], [3.371, 4.625, 23.472], [0.582, 8.97, 14.373], [8.162, 10.149, 16.242], [8.658, 3.549, 15.122], [3.21, 6.193, 19.85], [8.362, 9.961, 18.096], [3.842, 1.201, 15.538], [9.725, 10.037, 15.372], [4.728, 7.554, 14.204], [5.482, 1.629, 16.138], [1.841, 0.508, 17.507], [0.498, 3.251, 18.49], [3.086, 3.08, 14.774], [0.509, 0.695, 16.039], [5.266, 4.68, 11.715], [10.496, 7.481, 15.277], [8.523, 6.944, 15.712], [3.021, 10.234, 16.252], [7.039, 5.249, 13.636], [7.054, 0.947, 16.094], [6.996, 4.1, 14.974]]}, "run_times": ["melt and quench of 2 cells with the learned potential PET-MAD, 64 runs (164 atoms): 2,126 to 6,002 s each on 4 vCPUs (AMD EPYC, Intel Xeon).", "r²SCAN relaxation, 128 runs (164 atoms): 113 to 1,000 s each on 16 vCPUs (AMD EPYC, Intel Xeon).", "HSE06 single point, 4 runs (164 atoms): 379 to 558 s each on 16 vCPUs (AMD EPYC)."]}